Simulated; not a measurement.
{"formula": "C6H4CuN2O10", "space_group": "C2/c", "property": "magnetic ground state among collinear orders", "method": {"name": "r²SCAN+U+rVV10 (U = 3 eV on Cu)", "program": "dft", "known_error": "It can choose the wrong order, or give one to a crystal that really has none, and on three antiferromagnets of divalent Cu in our tests, r²SCAN with a U made the strongest coupling 1.3 to 1.9 times the measured one. Its competing phases and elements may have used any of our builds. Put on one zero, their energies agreed within 0.13 meV per atom in nine of ten, but about one magnetic run in fifty ended in another state."}, "notes": ["The moments are spins alone, and a site's is that within a sphere whose radius is about 0.4 of its atom's shortest bond.", "A label such as O2 counts that element's sites, in the structure's order.", "In our tests on ten oxides and oxychlorides of divalent Cu, the gap in r²SCAN with a U missed measured ones by 0.4 eV on average, and was from 1.0 too narrow to 0.4 too wide."], "caution": "Some of these results are doubtful; see the notes after them.", "structure": {"cell": {"a": 16.261, "b": 6.489, "c": 9.53, "beta": 118.67}, "sites": [["Cu", "4e", 0, -0.0074, 0.25], ["C", "8f", 0.1529, 0.2285, 0.4642], ["C", "8f", 0.1879, 0.1484, 0.3505], ["C", "8f", 0.2171, 0.3219, 0.6082], ["O", "8f", 0.0559, 0.2277, 0.9119], ["O", "8f", 0.0686, 0.1975, 0.423], ["O", "8f", 0.1093, 0.4633, 0.6722], ["O", "8f", 0.129, 0.0575, 0.2293], ["O", "8f", 0.242, 0.3553, 0.8633], ["N", "8f", 0.1874, 0.3832, 0.7211], ["H", "8f", 0.0074, 0.3169, 0.9104], ["H", "8f", 0.092, 0.1784, 0.0216]], "relaxed_in": "r²SCAN+U+rVV10 (U = 3 eV on Cu)", "starting_structure": "a measured one from the Crystallography Open Database"}, "values": {"magnetic_order": "ferromagnetic", "kind_of_order_is_decided_in_this_method": false, "net_moment_μB_per_formula_unit": 1.0, "magnetisation_T": 0.053, "site_moments_μB": {"Cu": 0.76, "O2": 0.04}, "list_of_orders": [{"order": "parallel spins", "energy_meV_per_magnetic_atom": 0}, {"order": "spins opposed in all of the Cu–Cu pairs at 4.77 Å, none at 6.49 Å and none at 7.85 Å", "energy_meV_per_magnetic_atom": 0.0}, {"order": "spins opposed in half of the Cu–Cu pairs at 4.77 Å, all at 6.49 Å and all at 7.85 Å", "energy_meV_per_magnetic_atom": 0.0}, {"order": "spins opposed in half of the Cu–Cu pairs at 4.77 Å, none at 6.49 Å and half at 7.85 Å", "energy_meV_per_magnetic_atom": 0.1}]}, "ground_state": {"method": "r²SCAN+U+rVV10", "program": "dft", "energy_above_hull_meV_per_atom": 459}, "notes_on_the_results": {"notes": ["By their coarse meshes of k-points, the list's energies can be several meV off.", "The lowest orders that were compared lie within 1 meV per magnetic atom of each other, so in this method the crystal would order only below about 10 K, if at all, unless other pairs of spins couple more strongly.", "Its volume ends 6% smaller than in the measured structure from which it began. The calculation leaves out thermal and zero-point expansion.", "The lowest calculated mixture of competing phases rests on the fitted energy of Cu, with which that metal's compounds are usually off by 0.1 eV for each of its atoms, and seldom by over 0.3. Alloys and other metal-rich compounds of Cu are left out in r²SCAN+U+rVV10, and one of them might lower the mixture.", "The magnetic order is undecided, since the lowest states are too close to rank with confidence. One of them has opposed spins and no net moment, and the values are for another.", "This is the lowest state found from ten collinear starts. The list's distances and energies, per Cu, are from rougher runs with fewer k-points, on the structure relaxed from parallel spins. With the full k-points, and relaxed only where that promised a gain, the best other state lies within 0.1 meV per Cu of it. The list leaves out further states, from +0.1 up.", "The electrons with a U may settle in several states, and this is the lowest that a search found in this cell."]}}